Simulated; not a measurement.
{"formula": "RbGdMnTe3", "space_group": "Cmcm", "property": "effective masses", "method": {"name": "r²SCAN+rVV10 without spin–orbit coupling or phonons, as the bare bands' conductivity masses, averaged over each edge's carriers at 300 K", "program": "The DFT code and BoltzTraP2 26.3.1"}, "notes": ["A carrier's mass is the harmonic mean over directions.", "The distance to the next band is the least at one k-point, among the states within 0.1 eV of the edge.", "The masses are averaged over magnetic domains.", "Spin–orbit coupling on its heavy atoms can change the masses markedly.", "The moments are held in their order, which a real crystal may have lost at 300 K. Another order, even of nearly the same energy, can halve or double a heavy mass.", "The remaining notes are on the crystal's structure and ground state.", "Without a U, the gap in r²SCAN+rVV10 of a compound with moments on an open d shell can be several times too narrow.", "With spin–orbit coupling a gap in r²SCAN+rVV10 is usually too narrow, so it needn't be nearer the real one than the gap without.", "r²SCAN+rVV10 can choose the wrong magnetic order, or give one to a crystal that really has none."], "caution": "Some of these results are doubtful; see the notes after them.", "structure": {"cell": {"a": 4.448, "b": 15.92, "c": 11.76}, "sites": [["Rb", "4c", 0, 0.2538, 0.25], ["Gd", "4a", 0, 0, 0], ["Mn", "4c", 0, 0.5383, 0.25], ["Te", "4c", 0, 0.9356, 0.25], ["Te", "8f", 0, 0.37, 0.5578]], "relaxed_in": "r²SCAN+rVV10", "starting_structure": "a calculated one from the Open Quantum Materials Database"}, "values": {"electron_mass_mₑ": 4.0, "electron_masses_by_direction_mₑ": {"along c": 2.8, "along a": 2.9, "along b": 18}, "electron_density_of_states_mass_mₑ": 5.3, "effective_density_of_conduction_states_at_300_K_per_cm3": 3.1e+20, "distance_to_the_next_conduction_band_of_its_spin_eV": 0.0, "hole_mass_mₑ": 1.4, "hole_masses_by_direction_mₑ": {"along a": 0.87, "along b": 1.2, "along c": 4.0}, "hole_density_of_states_mass_mₑ": 2.0, "effective_density_of_valence_states_at_300_K_per_cm3": 7e+19, "distance_to_the_next_valence_band_of_its_spin_eV": 0.0}, "ground_state": {"method": "r²SCAN+rVV10", "program": "dft", "energy_above_hull_meV_per_atom": 0, "magnetic_order": "antiferromagnetic"}, "notes_on_the_results": {"notes": ["The magnetic cell is twice as large as the crystal's primitive cell. That folds the bands, so the next band can be the same one, brought from another wavevector.", "The remaining notes are on the crystal's structure and ground state.", "In its magnetic order, a distortion shifts atoms by up to 0.02 Å, which is averaged out in the structure that is given.", "The ground state's band edges weren't searched for again with spin–orbit coupling, so its gap with that may be too wide."], "on_the_method": {"known_error": "We have no test on magnets or on bands as narrow as its electrons', whose masses depend strongly on the functional, and whose real carriers often hop as small polarons."}}, "run_times": {"this_property": ["r²SCAN+rVV10 single point with band energies, 7 runs (24 atoms, 48 k-points, spin-polarised): from 34 s (bands at 1 k-point) to 14 min (bands at 320 k-points) on 16 vCPUs, summing to 48 min.", "BoltzTraP2, band interpolation and Boltzmann transport (24 atoms, 48 bands, 686 irreducible k-points): 21 s on 4 vCPUs (AMD EPYC).", "Together these used 13 vCPU-hours."]}}